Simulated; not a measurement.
{"property": "formation energy and charge levels of a defect in a 2D semiconductor or insulator", "host": "monolayer MoTe₂ (2H)", "formula": "MoTe2", "defect": "a vacancy on a site of Mo beside O on a site of Te", "symbol": "v_Mo–O_Te", "series": ["Atoms on a site of Mo, beside O on a site of Te, in monolayer MoTe₂, with what is put in changing", "Monolayers with a vacancy on the site of a cation beside O on the site of an anion, with the host changing"], "method": "Plane-wave PAW DFT in our DFT code, on a free-standing monolayer that repeats only in its plane, with no symmetry and no vibrations. r²SCAN+rVV10 made 117 rough relaxations in a cell of 36 sites at one k-point, from different sites, remade bonds, random moves and net spins, and from the lowest neutral shapes among 120 relaxations in the learned potential PET-MAD and in another. r²SCAN+rVV10 relaxed the lowest few at each charge in the main cell of 108 sites at Γ, and HSE06, which has no dispersion here, relaxed the lowest few of those, and each charge's shape at the next. r²SCAN+rVV10 also tried HSE06's lowest. rev-vdW-DF2 relaxed only r²SCAN+rVV10's lowest, or failing that HSE06's. Each of these three functionals has its own lattice, which is held. Forces were brought under 0.025 eV/Å. The charges from −2 to +2 were tried. The screened hybrid is a single point on HSE06's structure. It is r²SCAN with a share of exact exchange that follows the sheet's calculated screening, from 5% at short range to 100% at long range. Spin–orbit coupling is only in the values that name it, which are single points with any moment along the normal. Each listed charge's lowest state in the main cell was tested by our DFT code's search for lower electronic states. A charged cell is corrected to a lone defect by our own form of the dielectric-slab correction (after Komsa and others, Phys. Rev. X 4, 031044), with r²SCAN+rVV10's static polarisabilities and the far atoms' potentials.", "lab_check_and_known_error": "This kind missed its lab check for levels, sites and ionisation energies, and passed it for the type of doping. The levels were measured by tunnelling in Mo and W dichalcogenides on substrates, while these sheets are free, and are themselves uncertain by 0.1 to 0.35 eV. With spin–orbit shifts added, HSE06's one-electron levels missed 21 measured depths by 0.30 eV on average (14% of the gap, against a mark of 10%), mostly by being shallower, and ordered 87% of clearly different pairs rightly. Its charge transition levels missed 12 by 0.29 eV (15%), the screened hybrid's by 0.27 (14%), and both ordered only 55% rightly. HSE06 had the measured type of doping in 24 of 26 cases, and the site, shape or spin in 10 of 14, some of them measured on thicker crystals, and two hosts' ionisation energies missed by 3% on average. Before doubtful measurements were set aside those were 25 of 29, 10 of 15 and, for three hosts, 6%. No formation energy was checked against a measurement. In r²SCAN+rVV10, and mostly in Mo and W dichalcogenides, a cell about twice as large moved formation energies and levels by 0.02 eV on average (under 1% of the mean energy or gap), though a shallow carrier's can move by 0.2. In that functional VASP repeated 49 formation energies to 0.02 eV on average (0.7% of their mean size), and 99 levels to under 0.01 eV (0.3% of the gap). In 59 cases from across this kind, a search with three times the starts found an HSE06 state that was over 0.1 eV lower (4% of a typical gap) at 10 of 195 charges, by up to 0.85 eV, though at none in a Mo or W dichalcogenide.", "definitions": "A defect counts as named while its guests stay near their sites and no other atom leaves its own by most of a bond. Other defects of the same atoms, such as swaps, weren't searched in full. Charge transition levels are thermodynamic, between the lowest shapes and spins found at each charge, and include the weakly screened energy of charging a sheet in vacuum. Of the band gaps, only the screened hybrid's and G₀W₀'s have that energy too, so a level just beyond another method's edge (a negative depth) can be inside a free sheet's gap. The screened hybrid's depths can be a few tenths of an eV too large, as its gap is mostly wider than G₀W₀'s and lacks spin–orbit coupling. A substrate or a dielectric would narrow the gap, and make donors and acceptors shallower. A carrier spreads over the cell if its mean weight on the outer half of the atoms is over 60% of that on all. A charge that is only such a carrier isn't counted, and a method that doesn't hold a charge has no value for its levels. A defect that is positive at mid-gap acts as a donor, and one that is negative as an acceptor, while a neutral one may still be a deep trap. There two charges are given where a level lies within 0.1 eV, and a neutral defect's spread carrier counts as given up. The screening length is 2π times the in-plane polarisability. One-electron levels are Kohn–Sham eigenvalues above that method's valence band, aligned by the far atoms with no charge correction. They're among the ten bands on either side of the last filled one, less those that spread over the cell. Without spin or spin–orbit coupling each holds two electrons. HSE06's solid reservoirs have r²SCAN+rVV10's cells, which are scaled to its own minimum unless they hold layers, chains or molecules. In a limit that is rich in one of the host's elements, the monolayer sets the other's, and no further compound is considered. A method in which the monolayer is unstable against its elements has no such limits. Heights count from the bent sheet, and nearest atoms are in Å from the defect's middle, with z along the normal. Moments are Hirshfeld's. A small v is a vacancy.", "notes": ["v_Mo–O_Te(0) has another spin within 0.05 eV in HSE06, so its spin is undecided.", "v_Mo–O_Te(0) has opposed moments in HSE06, which favours them, so it may be a broken-symmetry stand-in for the true spin state. Its largest moment is 0.4 μB there, and 0.0 in r²SCAN+rVV10.", "v_Mo–O_Te(-1) has another spin within 0.05 eV in HSE06, so its spin is undecided.", "v_Mo–O_Te(-1) has opposed moments in HSE06, which favours them, so it may be a broken-symmetry stand-in for the true spin state. Its largest moment is 0.7 μB there, and 0.6 in r²SCAN+rVV10.", "v_Mo–O_Te(-2) is counted, in r²SCAN+rVV10 and the runs that start from it, with a net spin of 2 μB.", "v_Mo–O_Te(-2) has another spin within 0.05 eV in HSE06, so its spin is undecided.", "v_Mo–O_Te(-2) has opposed moments in HSE06, which favours them, so it may be a broken-symmetry stand-in for the true spin state. Its largest moment is 0.7 μB there, and 0.6 in r²SCAN+rVV10.", "In r²SCAN+rVV10 the level to the charge +2 lies well inside the valence band, and isn't listed.", "In HSE06 the charge +1 is stable over less than 0.15 eV, which is within the method's error.", "In HSE06 and the screened hybrid the charge -2 is stable over less than 0.15 eV, which is within the method's error."], "host_values": {"lattice_constants_Å": {"HSE06": [3.512], "r²SCAN+rVV10": [3.54], "rev-vdW-DF2": [3.538]}, "bonds_in_HSE06_Å": {"Mo–Te": [2.7]}, "band_gap_eV": {"HSE06": 1.57, "screened hybrid": 1.9, "r²SCAN+rVV10": 1.17, "rev-vdW-DF2": 1.11, "r²SCAN+rVV10 with spin–orbit coupling": 1.04, "G₀W₀ from r²SCAN, on HSE06's structure": 1.67}, "valence_band_from_the_vacuum_eV": {"HSE06": -5.22, "screened hybrid": -5.4, "r²SCAN+rVV10": -5.08, "rev-vdW-DF2": -5.08, "r²SCAN+rVV10 with spin–orbit coupling": -4.95}, "static_screening_length_in_r²SCAN+rVV10_Å": 67.6, "carriers_trapped_by_the_perfect_sheet": {"about": "In the same cells and methods, the sheet with no defect was searched for a pair of holes or of electrons that traps itself, from joined atoms and broken bonds, and in HSE06 for a single carrier, from a few distortions. A positive depth means that they are lower trapped than in the band, and a negative one that the state is metastable. No barrier to trapping was calculated, and none of this was checked against a measurement.", "states": [{"carriers": "an electron", "structure_in_HSE06": "No bond is made or broken. The largest moment is 0.78 μB, on Mo.", "transition": "(0/-1)", "below_the_conduction_band_eV": {"HSE06": -0.06, "screened hybrid": 0.02}}, {"carriers": "two electrons", "structure_in_HSE06": "No bond is made or broken. The largest moment is 0.80 μB, on Mo.", "transition": "(0/-2)", "below_the_conduction_band_eV": {"HSE06": -0.33, "screened hybrid": -0.24}}]}, "formation_energy_eV_per_formula_unit": {"HSE06": -1.0, "r²SCAN+rVV10": -0.66, "rev-vdW-DF2": -0.53}}, "formation_energy_when_neutral_eV": {"from O₂ gas, bcc Mo and solid Te (P3_121)": {"HSE06": 2.49, "r²SCAN+rVV10": 1.72, "rev-vdW-DF2": 1.36}, "on the two limits": "They are lower bounds, since a guest's own compounds with the host's elements may form first, which can raise them by several eV.", "Mo-rich, with O from O₂ gas": {"HSE06": 1.99, "r²SCAN+rVV10": 1.38, "rev-vdW-DF2": 1.1}, "Te-rich, with O from O₂ gas": {"HSE06": 1.49, "r²SCAN+rVV10": 1.05, "rev-vdW-DF2": 0.83}}, "energy_to_part_it_into_its_two_neutral_defects_eV": {"HSE06": 0.28, "r²SCAN+rVV10": 0.33, "rev-vdW-DF2": 0.51}, "charge_with_the_Fermi_level_at_mid_gap": {"HSE06": "0 or -1", "screened hybrid": "0 or -1", "r²SCAN+rVV10": "0 or -1", "rev-vdW-DF2": "0"}, "charges_stable_within_the_gap": {"HSE06": [1, 0, -1, -2], "screened hybrid": [1, 0, -1, -2]}, "charge_transition_levels": [{"transition": "(+1/0)", "from_the_vacuum_eV": {"HSE06": -5.08, "screened hybrid": -5.03, "r²SCAN+rVV10": -5.08, "rev-vdW-DF2": -5.12, "r²SCAN+rVV10 with spin–orbit coupling": -5.04}, "above_the_valence_band_eV": {"HSE06": 0.14, "screened hybrid": 0.37, "r²SCAN+rVV10": 0.0, "rev-vdW-DF2": -0.04, "r²SCAN+rVV10 with spin–orbit coupling": -0.1}, "below_the_conduction_band_eV": {"HSE06": 1.43, "screened hybrid": 1.53, "r²SCAN+rVV10": 1.17, "rev-vdW-DF2": 1.14, "r²SCAN+rVV10 with spin–orbit coupling": 1.13}}, {"transition": "(0/-1)", "from_the_vacuum_eV": {"HSE06": -4.48, "screened hybrid": -4.42, "r²SCAN+rVV10": -4.41, "rev-vdW-DF2": -4.36, "r²SCAN+rVV10 with spin–orbit coupling": -4.38}, "above_the_valence_band_eV": {"HSE06": 0.74, "screened hybrid": 0.98, "r²SCAN+rVV10": 0.66, "rev-vdW-DF2": 0.72, "r²SCAN+rVV10 with spin–orbit coupling": 0.56}, "below_the_conduction_band_eV": {"HSE06": 0.83, "screened hybrid": 0.92, "r²SCAN+rVV10": 0.51, "rev-vdW-DF2": 0.39, "r²SCAN+rVV10 with spin–orbit coupling": 0.47}}, {"transition": "(-1/-2)", "from_the_vacuum_eV": {"HSE06": -3.72, "screened hybrid": -3.63, "r²SCAN+rVV10": -3.72, "rev-vdW-DF2": -3.66, "r²SCAN+rVV10 with spin–orbit coupling": -3.7}, "above_the_valence_band_eV": {"HSE06": 1.5, "screened hybrid": 1.76, "r²SCAN+rVV10": 1.36, "rev-vdW-DF2": 1.42, "r²SCAN+rVV10 with spin–orbit coupling": 1.25}, "below_the_conduction_band_eV": {"HSE06": 0.07, "screened hybrid": 0.14, "r²SCAN+rVV10": -0.19, "rev-vdW-DF2": -0.31, "r²SCAN+rVV10 with spin–orbit coupling": -0.21}, "notes_on_the_results": {"caution": ["In HSE06 and the screened hybrid the perfect sheet's own level for trapped electrons is deeper than this one or within 0.2 eV of it, so in this step the defect holds them little better, if at all. At the charge -2, r²SCAN+rVV10 has another shape or spin than HSE06, and rev-vdW-DF2 starts from that."]}}], "agreement_of_the_methods": "HSE06, r²SCAN+rVV10 and rev-vdW-DF2 agree on the sign of the formation energy from the elements, and span 1.13 eV, or 45% of the largest. HSE06, screened hybrid, r²SCAN+rVV10 and rev-vdW-DF2 agree on its charge at mid-gap, though a level lies close to there. From the vacuum, the 4 functionals' (+1/0) levels span 0.09 eV, or 6% of HSE06's gap. From the vacuum, the 4 functionals' (0/-1) levels span 0.12 eV, or 8% of HSE06's gap. From the vacuum, the 4 functionals' (-1/-2) levels span 0.09 eV, or 6% of HSE06's gap.", "states": [{"charge": 1, "method": "HSE06", "net_spin_μB": 1, "structure": "One O lies 0.98 Å inwards and 0.32 Å sideways from a site of Te, with 2 Mo at 1.92 Å. A site of Mo is empty, and around it Te–Te is 3.00 (×2), 3.41 (×2) and 3.71 (×2) Å, against 3.51 and 3.57 Å in the perfect sheet. The two sites are 2.71 Å apart. Of the host's atoms, these have drawn together: Mo–Mo from 3.51 to 3.04 Å, Te–Te from 3.51 to 3.00 Å and Te–Te from 3.51 to 3.01 Å.", "largest_moments_μB": ["Mo 0.48", "Mo 0.48", "Te 0.14", "Mo -0.12", "Mo 0.10", "Mo -0.09", "Mo -0.09"], "Bader_charges_e": ["O -1.02"], "one_electron_levels_in_the_gap_eV": {"HSE06": ["0.78: up, empty, 66% on Mo, 29% on Te, 6% on O", "0.94: up, empty, 55% on Mo, 44% on Te", "1.10: up, empty, 83% on Te, 17% on Mo", "0.03: down, filled, 53% on Te, 44% on Mo", "0.60: down, empty, 61% on Mo, 37% on Te", "0.85: down, empty, 66% on Mo, 31% on Te", "0.96: down, empty, 53% on Mo, 45% on Te", "1.15: down, empty, 83% on Te, 17% on Mo"], "r²SCAN+rVV10 with spin–orbit coupling": ["0.21: empty", "0.36: empty", "0.39: empty", "0.50 (×2): empty", "0.62: empty", "0.65: empty"]}, "charge_correction_eV": 0.62, "nearest_atoms": ["O 0.00 1.17 0.71", "Mo 1.52 1.93 -0.18", "Mo -1.52 1.93 -0.18", "Te -1.50 -2.18 1.70", "Te 1.50 -2.18 1.70", "Te -1.51 -2.20 -1.71", "Te 1.51 -2.20 -1.71", "Te 0.00 1.13 -2.31", "Te -3.26 0.90 1.70", "Te 3.26 0.90 1.70", "Mo -3.32 -1.16 -0.02", "Mo 3.32 -1.16 -0.02", "Te -1.70 3.91 1.68", "Te 1.70 3.91 1.68", "Mo -1.70 -4.33 0.00", "Mo 1.70 -4.34 0.00", "Mo 0.00 4.99 -0.11"], "next_states_found": [{"higher_by_eV": {"HSE06": 0.5}, "net_spin_μB": 1, "structure": "One Te lies 1.00 Å along the normal and 1.04 Å sideways from a site of Mo, with 4 Te at 2.71, 3.07, 3.17 and 3.31 Å and 2 Mo at 2.81 and 3.02 Å. From it, that site's other neighbours are 1 Te at 4.20 Å. One O lies 1.26 Å inwards and 0.61 Å sideways from a site of Te, with 2 Mo at 1.79 and 2.02 Å. A site of Te is empty, and around it Mo–Mo is 3.48 Å, against 3.51 Å in the perfect sheet. The sheet bends by 0.2 Å across the cell. Its moments are opposed (a broken-symmetry state), so this isn't a true gap between multiplets."}]}, {"charge": 0, "method": "HSE06", "net_spin_μB": 0, "structure": "One O lies 1.00 Å inwards and 0.35 Å sideways from a site of Te, with 2 Mo at 1.91 Å. A site of Mo is empty, and around it Te–Te is 2.96 (×2), 3.38 (×2) and 3.79 (×2) Å, against 3.51 and 3.57 Å in the perfect sheet. The two sites are 2.71 Å apart. Of the host's atoms, these have drawn together: Mo–Mo from 3.51 to 3.04 Å and Te–Te from 3.51 to 2.96 Å (×2).", "largest_moments_μB": ["Mo -0.41", "Mo 0.41", "Mo -0.22", "Mo 0.22", "Mo 0.14", "Mo -0.14", "Mo 0.09"], "Bader_charges_e": ["O -1.02"], "one_electron_levels_in_the_gap_eV": {"HSE06": ["0.01: up, filled, 52% on Mo, 46% on Te", "0.16: up, filled, 54% on Mo, 45% on Te", "0.84: up, empty, 64% on Mo, 32% on Te", "1.04: up, empty, 58% on Mo, 39% on Te", "1.28: up, empty, 82% on Te, 17% on Mo", "0.01: down, filled, 52% on Mo, 46% on Te", "0.16: down, filled, 54% on Mo, 45% on Te", "0.84: down, empty, 64% on Mo, 32% on Te", "1.04: down, empty, 58% on Mo, 39% on Te", "1.28: down, empty, 82% on Te, 17% on Mo"], "r²SCAN+rVV10 with spin–orbit coupling": ["0.09 (×2): filled", "0.42 (×2): empty", "0.57 (×2): empty", "0.75 (×2): empty"]}, "nearest_atoms": ["O 0.00 1.19 0.68", "Mo -1.52 1.95 -0.20", "Mo 1.52 1.95 -0.20", "Te 1.48 -2.20 1.68", "Te -1.48 -2.20 1.68", "Te -1.48 -2.22 -1.70", "Te 1.48 -2.22 -1.70", "Te 0.00 1.20 -2.37", "Te 3.24 0.88 1.68", "Te -3.24 0.88 1.68", "Mo 3.33 -1.20 -0.03", "Mo -3.33 -1.20 -0.03", "Te -1.70 3.91 1.67", "Te 1.70 3.91 1.67", "Mo 1.66 -4.37 0.00", "Mo -1.66 -4.37 0.00", "Mo 0.00 4.99 -0.12"], "next_states_found": [{"higher_by_eV": {"HSE06": 0.02}, "net_spin_μB": 2, "structure": "One O lies 0.96 Å inwards and 0.37 Å sideways from a site of Te, with 2 Mo at 1.92 Å. A site of Mo is empty, and around it Te–Te is 2.99, 3.01, 3.38 (×2) and 3.71 (×2) Å, against 3.51 and 3.57 Å in the perfect sheet. The two sites are 2.71 Å apart. Of the host's atoms, these have drawn together: Mo–Mo from 3.51 to 3.04 Å, Te–Te from 3.51 to 2.99 Å and Te–Te from 3.51 to 3.01 Å."}, {"higher_by_eV": {"HSE06": 0.25}, "net_spin_μB": 4, "structure": "One O lies 0.98 Å inwards and 0.32 Å sideways from a site of Te, with 2 Mo at 1.91 and 1.94 Å. A site of Mo is empty, and around it Te–Te is 3.08, 3.14, 3.31 (×2) and 3.71 (×2) Å, against 3.51 and 3.57 Å in the perfect sheet. The two sites are 2.71 Å apart. Of the host's atoms, these have drawn together: Mo–Mo from 3.51 to 3.08 Å, Te–Te from 3.51 to 3.08 Å and Te–Te from 3.51 to 3.14 Å."}]}, {"charge": -1, "method": "HSE06", "net_spin_μB": 1, "structure": "One O lies 0.98 Å inwards and 0.36 Å sideways from a site of Te, with 2 Mo at 1.90 and 1.94 Å. A site of Mo is empty, and around it Te–Te is 2.94 (×2), 3.38 (×2), 3.73 and 3.75 Å, against 3.51 and 3.57 Å in the perfect sheet. The two sites are 2.70 Å apart. Of the host's atoms, these have drawn together: Mo–Mo from 3.51 to 3.04 Å, Te–Te from 3.51 to 2.93 Å and Te–Te from 3.51 to 2.94 Å.", "largest_moments_μB": ["Mo 0.72", "Mo 0.64", "Mo -0.35", "Mo 0.30", "Mo -0.12", "Mo -0.09", "Mo -0.07"], "Bader_charges_e": ["O -1.03"], "one_electron_levels_in_the_gap_eV": {"HSE06": ["0.04: up, filled, 55% on Mo, 44% on Te", "0.14: up, filled, 51% on Mo, 47% on Te", "0.27: up, filled, 61% on Mo, 36% on Te", "1.21: up, empty, 57% on Mo, 41% on Te", "1.42: up, empty, 82% on Te, 18% on Mo", "0.06 (×2): down, filled, 57% on Mo, 41% on Te", "0.23: down, filled, 51% on Te, 48% on Mo", "1.08: down, empty, 57% on Mo, 41% on Te", "1.31: down, empty, 66% on Mo, 28% on Te, 6% on O", "1.38: down, empty, 82% on Te, 18% on Mo"], "r²SCAN+rVV10 with spin–orbit coupling": ["0.11: filled", "0.17: filled", "0.25: filled", "0.67 (×2): empty", "0.81: empty", "0.88 (×2): empty"]}, "charge_correction_eV": 0.66, "nearest_atoms": ["O 0.00 1.19 0.70", "Mo -1.49 1.97 -0.18", "Mo 1.55 1.95 -0.20", "Te 1.46 -2.18 1.67", "Te -1.48 -2.20 1.68", "Te 1.46 -2.21 -1.71", "Te -1.48 -2.22 -1.70", "Te 0.01 1.17 -2.34", "Te -3.23 0.88 1.66", "Te 3.24 0.88 1.68", "Te 1.70 3.90 1.67", "Mo 3.33 -1.20 -0.04", "Te -1.70 3.91 1.69", "Mo -3.37 -1.24 -0.03", "Mo 1.66 -4.37 0.00", "Mo -1.68 -4.38 0.00", "Mo -0.01 4.98 -0.12"], "next_states_found": [{"higher_by_eV": {"HSE06": 0.05}, "net_spin_μB": 3, "structure": "One O lies 0.96 Å inwards and 0.36 Å sideways from a site of Te, with 2 Mo at 1.92 Å. A site of Mo is empty, and around it Te–Te is 3.09 (×2), 3.29 (×2) and 3.76 (×2) Å, against 3.51 and 3.57 Å in the perfect sheet. The two sites are 2.71 Å apart. Of the host's atoms, these have drawn together: Mo–Mo from 3.51 to 3.04 Å and Te–Te from 3.51 to 3.09 Å (×2)."}, {"higher_by_eV": {"HSE06": 0.11}, "net_spin_μB": 1, "structure": "One O lies 1.00 Å inwards and 0.34 Å sideways from a site of Te, with 2 Mo at 1.92 Å. A site of Mo is empty, and around it Te–Te is 3.04 (×2), 3.34 (×2) and 3.75 (×2) Å, against 3.51 and 3.57 Å in the perfect sheet. The two sites are 2.71 Å apart. Of the host's atoms, these have drawn together: Mo–Mo from 3.51 to 3.03 Å, Te–Te from 3.51 to 3.03 Å and Te–Te from 3.51 to 3.04 Å. Its moments are opposed (a broken-symmetry state), so this isn't a true gap between multiplets."}]}, {"charge": -2, "method": "HSE06", "net_spin_μB": 0, "structure": "One O lies 1.03 Å inwards and 0.36 Å sideways from a site of Te, with 2 Mo at 1.89 and 1.93 Å. A site of Mo is empty, and around it Te–Te is 3.03, 3.05, 3.29 (×2) and 3.79 (×2) Å, against 3.51 and 3.57 Å in the perfect sheet. The two sites are 2.70 Å apart. Of the host's atoms, these have drawn together: Mo–Mo from 3.51 to 3.02 Å, Te–Te from 3.51 to 3.03 Å and Te–Te from 3.51 to 3.05 Å.", "largest_moments_μB": ["Mo 0.73", "Mo 0.64", "Mo -0.63", "Mo -0.61", "Mo 0.54", "Mo -0.39", "Mo -0.19"], "Bader_charges_e": ["O -1.02"], "one_electron_levels_in_the_gap_eV": {"HSE06": ["0.12: up, filled, 50% on Te, 49% on Mo", "0.16: up, filled, 57% on Mo, 40% on Te", "0.37: up, filled, 56% on Mo, 42% on Te", "1.35: up, empty, 53% on Mo, 47% on Te", "1.48: up, empty, 83% on Te, 17% on Mo", "0.13: down, filled, 55% on Mo, 44% on Te", "0.27: down, filled, 55% on Te, 44% on Mo", "0.42: down, filled, 57% on Mo, 42% on Te", "1.36 (×2): down, empty, 56% on Te, 40% on Mo"], "r²SCAN+rVV10 with spin–orbit coupling": ["0.06 (×2): filled", "0.15: filled", "0.24: filled", "0.32: filled", "0.37: filled", "0.94 (×3): empty", "1.01: empty"]}, "charge_correction_eV": 2.63, "nearest_atoms": ["O 0.01 1.19 0.66", "Mo 1.49 2.01 -0.18", "Mo -1.54 2.00 -0.19", "Te -1.53 -2.21 1.63", "Te 1.52 -2.20 1.64", "Te 1.51 -2.21 -1.64", "Te -1.52 -2.23 -1.65", "Te -0.01 1.18 -2.35", "Te 3.24 0.87 1.64", "Te -3.26 0.86 1.65", "Te 1.70 3.92 1.70", "Te -1.71 3.91 1.70", "Mo -3.46 -1.27 -0.03", "Mo 3.47 -1.28 -0.02", "Mo 1.73 -4.39 0.01", "Mo -1.77 -4.38 0.01", "Mo 0.00 4.99 -0.12", "Te 3.36 0.83 -1.78"], "next_states_found": [{"higher_by_eV": {"HSE06": 0.02}, "net_spin_μB": 2, "structure": "One O lies 1.02 Å inwards and 0.38 Å sideways from a site of Te, with 2 Mo at 1.91 Å. A site of Mo is empty, and around it Te–Te is 3.04 (×2), 3.29 (×2) and 3.79 (×2) Å, against 3.51 and 3.57 Å in the perfect sheet. The two sites are 2.71 Å apart. Of the host's atoms, these have drawn together: Mo–Mo from 3.51 to 3.02 Å, Te–Te from 3.51 to 3.03 Å and Te–Te from 3.51 to 3.04 Å. Its moments are opposed (a broken-symmetry state), so this isn't a true gap between multiplets."}, {"higher_by_eV": {"HSE06": 0.06}, "net_spin_μB": 4, "structure": "One O lies 1.01 Å inwards and 0.38 Å sideways from a site of Te, with 2 Mo at 1.91 Å. A site of Mo is empty, and around it Te–Te is 3.13 (×2), 3.24 (×2) and 3.80 (×2) Å, against 3.51 and 3.57 Å in the perfect sheet. The two sites are 2.70 Å apart. Of the host's atoms, these have drawn together: Mo–Mo from 3.51 to 3.02 Å, Te–Te from 3.51 to 3.13 Å and Te–Te from 3.51 to 3.14 Å."}]}], "lowest_neutral_shapes_of_the_search": [{"method": "r²SCAN+rVV10, roughly, in the small cell", "above_the_lowest_eV": 0.0, "net_spin_μB": 2, "structure": "One O lies 0.95 Å inwards and 0.33 Å sideways from a site of Te, with 2 Mo at 1.88 and 1.99 Å. A site of Mo is empty, and around it Te–Te is 3.18, 3.20, 3.30, 3.32, 3.65 and 3.77 Å, against 3.54 and 3.59 Å in the perfect sheet. The two sites are 2.72 Å apart. Of the host's atoms, these have drawn together: Mo–Mo from 3.54 to 3.09 Å."}, {"method": "r²SCAN+rVV10, roughly, in the small cell", "above_the_lowest_eV": 0.31, "net_spin_μB": 0, "structure": "One Te lies 0.16 Å outwards and 1.09 Å sideways from a site of Te, with 2 Te at 2.77 and 3.09 Å and 1 Mo at 2.82 Å. From it, that site's other neighbours are 1 Mo at 3.85 Å. One O lies 1.38 Å inwards and 0.58 Å sideways from a site of Te, with 2 Mo at 1.77 and 2.06 Å. A site of Mo is empty, and around it Te–Te is 3.21, 3.42, 3.57 and 3.87 Å, against 3.54 and 3.59 Å in the perfect sheet. Of the host's atoms, these have drawn together: Mo–Mo from 3.54 to 3.15 Å."}, {"method": "r²SCAN+rVV10, roughly, in the small cell", "above_the_lowest_eV": 0.44, "net_spin_μB": 0, "structure": "One Te lies 0.30 Å along the normal and 1.02 Å sideways from a site of Mo, with 2 Mo at 2.74 and 2.82 Å and 3 Te at 2.78 and 3.19 (×2) Å. From it, that site's other neighbours are 1 Te at 3.91 Å. One O lies 0.95 Å inwards and 0.32 Å sideways from a site of Te, with 2 Mo at 1.84 and 2.05 Å. A site of Te is empty, and around it Mo–Mo is 3.32 Å, against 3.54 Å in the perfect sheet. Of the host's atoms, these have drawn together: Mo–Mo from 3.54 to 3.09 Å."}, {"method": "r²SCAN+rVV10, roughly, in the small cell", "above_the_lowest_eV": 0.51, "net_spin_μB": 0, "structure": "One Te lies 0.11 Å along the normal and 0.96 Å sideways from a site of Mo, with 3 Te at 2.75 and 3.19 (×2) Å and 2 Mo at 2.76 and 2.83 Å. From it, that site's other neighbours are 1 Te at 3.71 Å. One O lies 0.97 Å inwards and 0.34 Å sideways from a site of Te, with 2 Mo at 1.87 and 2.00 Å. A site of Te is empty, and around it Mo–Mo is 3.25 Å, against 3.54 Å in the perfect sheet. Of the host's atoms, these have drawn together: Mo–Mo from 3.54 to 3.08 Å."}], "run_times": ["r²SCAN+rVV10 single point in our DFT code (36 atoms): 14 s on 4 vCPUs (AMD EPYC).", "r²SCAN+rVV10 rough relaxations of the search, up to eight in turn, in our DFT code, 24 runs (35 atoms): 48 to 1,151 s each on 4 vCPUs (AMD EPYC 9755).", "relaxations with a learned potential, and not DFT (35 atoms): 8 s on one shared H100.", "relaxations with the learned potential PET-MAD, and not DFT (35 atoms): 96 s on 16 vCPUs (AMD EPYC).", "r²SCAN+rVV10 single point in our DFT code, 6 runs (107 to 108 atoms): 46 to 328 s each on 16 vCPUs (AMD EPYC, AMD EPYC 9755, Intel Xeon 6975P-C).", "r²SCAN+rVV10 relaxation in our DFT code, 21 runs (107 atoms): 200 to 1,686 s each on 16 vCPUs (AMD EPYC 9755, Intel Xeon 6975P-C).", "HSE06 single point in our DFT code (108 atoms): 408 s on 16 vCPUs (AMD EPYC).", "HSE06 relaxation in our DFT code, 15 runs (107 atoms): 18 to 91 s each on one H100.", "HSE06 search for a lower electronic state in our DFT code, 4 runs (107 atoms): 92 to 143 s each on one H100.", "r²SCAN+rVV10 search for a lower electronic state in our DFT code, 3 runs (107 atoms): 961 to 1,161 s each on 16 vCPUs (AMD EPYC 9755, Intel Xeon 6975P-C).", "screened hybrid single point in our DFT code (108 atoms): 43 s on one H200.", "screened hybrid single point with a search for a lower electronic state in our DFT code, 4 runs (107 atoms): 203 to 232 s each on one H100.", "rev-vdW-DF2 single point in our DFT code (108 atoms): 52 s on 16 vCPUs (AMD EPYC).", "rev-vdW-DF2 relaxation with a search for a lower electronic state in our DFT code, 4 runs (107 atoms): 166 to 718 s each on 16 vCPUs (AMD EPYC 9755).", "r²SCAN+rVV10 spin–orbit single point in our DFT code (108 atoms): 17 s on one H100.", "r²SCAN+rVV10 spin–orbit single point with a search for a lower electronic state in our DFT code, 4 runs (107 atoms): 28 to 78 s each on one H100.", "r²SCAN+rVV10 search for a lower electronic state in our DFT code, in which at least one calculation stopped for want of memory (107 atoms): 541 s on 16 vCPUs (Intel Xeon 6975P-C).", "r²SCAN+rVV10 search for a lower electronic state in our DFT code (107 atoms): 55 s on one H100."]}